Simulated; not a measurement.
{"formula": "BaPd2S4", "space_group": "P2_1/m", "property": "shifts of the vibrations at Γ with pressure", "method": {"name": "harmonic modes at Γ, from force constants by perturbation theory in r²SCAN, in cells with 2% less and more volume, with the shape and atoms relaxed", "program": "The DFT code, with our own scripts for the modes and their slopes", "known_error": "In our tests on 14 insulators without moments, half of 62 measured slopes, all under 10 cm⁻¹ per GPa, were met within 0.4, and nine in ten within 1.1."}, "notes": ["A Grüneisen parameter is −d ln ν/d ln V, and a slope is that times the frequency over the bulk modulus, both at zero pressure and 0 K.", "In our tests, two codes' Grüneisen parameters differed by up to 0.15 for lines above 170 cm⁻¹, and mostly by up to 0.4 for those from 90 to 150, and none under 90 was compared. For a line near 90 cm⁻¹ that pressure softens fast, they were −5.9 and −4.4.", "Polar modes are taken at their transverse frequencies.", "The cell's angles change too, so the axes' changes needn't add up to the volume's."], "structure": {"cell": {"a": 6.753, "b": 6.82, "c": 7.269, "beta": 110.05}, "sites": [["Ba", "2e", 0.285, 0.25, 0.4945], ["Pd", "2a", 0, 0, 0], ["Pd", "2e", 0.517, 0.25, 0.0109], ["S", "2e", 0.0263, 0.25, 0.7876], ["S", "2e", 0.7964, 0.25, 0.5094], ["S", "4f", 0.3675, 0.0046, 0.1443]], "relaxed_in": "r²SCAN", "starting_structure": "a calculated one from the Materials Project"}, "values": {"highest_mode_slope_cm-1_per_GPa": 2.8, "highest_mode_gruneisen_parameter": 0.3, "least_gruneisen_parameter_of_modes_from_50_cm-1": 0.1, "modes": [{"frequency_cm-1": 58, "symmetry": "Au", "allowed_in": "infrared", "gruneisen_parameter": 2.9, "slope_cm-1_per_GPa": 3.3, "kinetic_energy_and_motion": "Ba 65%, Pd 26%"}, {"frequency_cm-1": 66, "symmetry": "Bu", "allowed_in": "infrared", "gruneisen_parameter": 2.2, "slope_cm-1_per_GPa": 2.9, "kinetic_energy_and_motion": "Ba 65%, Pd 24%"}, {"frequency_cm-1": 69, "symmetry": "Ag", "allowed_in": "Raman", "gruneisen_parameter": 2.4, "slope_cm-1_per_GPa": 3.2, "kinetic_energy_and_motion": "Ba 98%"}, {"frequency_cm-1": 72, "symmetry": "Bg", "allowed_in": "Raman", "gruneisen_parameter": 1.7, "slope_cm-1_per_GPa": 2.4, "kinetic_energy_and_motion": "Ba 99%"}, {"frequency_cm-1": 80, "symmetry": "Ag", "allowed_in": "Raman", "gruneisen_parameter": 1.7, "slope_cm-1_per_GPa": 2.8, "kinetic_energy_and_motion": "Ba 87%"}, {"frequency_cm-1": 90, "symmetry": "Bu", "allowed_in": "infrared", "gruneisen_parameter": 1.3, "slope_cm-1_per_GPa": 2.3, "kinetic_energy_and_motion": "Pd 64%, Ba 22%"}, {"frequency_cm-1": 96, "symmetry": "Au", "allowed_in": "infrared", "gruneisen_parameter": 1.8, "slope_cm-1_per_GPa": 3.4, "kinetic_energy_and_motion": "S 53%, Pd 44%"}, {"frequency_cm-1": 100, "symmetry": "Bu", "allowed_in": "infrared", "gruneisen_parameter": 2.0, "slope_cm-1_per_GPa": 4.0, "kinetic_energy_and_motion": "Pd 46%, Ba 45%"}, {"frequency_cm-1": 104, "symmetry": "Au", "allowed_in": "infrared", "gruneisen_parameter": 0.3, "slope_cm-1_per_GPa": 0.7, "kinetic_energy_and_motion": "Pd 86%"}, {"frequency_cm-1": 105, "symmetry": "Ag", "allowed_in": "Raman", "gruneisen_parameter": 0.4, "slope_cm-1_per_GPa": 0.8, "kinetic_energy_and_motion": "Pd 84%"}, {"frequency_cm-1": 115, "symmetry": "Au", "allowed_in": "infrared", "gruneisen_parameter": 0.1, "slope_cm-1_per_GPa": 0.3, "kinetic_energy_and_motion": "Pd 74%, S 26%"}, {"frequency_cm-1": 132, "symmetry": "Bu", "allowed_in": "infrared", "gruneisen_parameter": 0.5, "slope_cm-1_per_GPa": 1.2, "kinetic_energy_and_motion": "Pd 76%, S 22%"}, {"frequency_cm-1": 135, "symmetry": "Ag", "allowed_in": "Raman", "gruneisen_parameter": 1.5, "slope_cm-1_per_GPa": 4.0, "kinetic_energy_and_motion": "S 76%, Pd 18%"}, {"frequency_cm-1": 141, "symmetry": "Bg", "allowed_in": "Raman", "gruneisen_parameter": 1.2, "slope_cm-1_per_GPa": 3.3, "kinetic_energy_and_motion": "S 99%"}, {"frequency_cm-1": 142, "symmetry": "Bu", "allowed_in": "infrared", "gruneisen_parameter": 1.4, "slope_cm-1_per_GPa": 4.0, "kinetic_energy_and_motion": "S 76%, Pd 16%"}, {"frequency_cm-1": 151, "symmetry": "Ag", "allowed_in": "Raman", "gruneisen_parameter": 0.1, "slope_cm-1_per_GPa": 0.4, "kinetic_energy_and_motion": "Pd 70%, S 29%"}, {"frequency_cm-1": 156, "symmetry": "Au", "allowed_in": "infrared", "gruneisen_parameter": 0.7, "slope_cm-1_per_GPa": 2.0, "kinetic_energy_and_motion": "S 68%, Pd 31%"}, {"frequency_cm-1": 168, "symmetry": "Bu", "allowed_in": "infrared", "gruneisen_parameter": 0.5, "slope_cm-1_per_GPa": 1.6, "kinetic_energy_and_motion": "Pd 80%, S 20%"}, {"frequency_cm-1": 173, "symmetry": "Ag", "allowed_in": "Raman", "gruneisen_parameter": 0.47, "slope_cm-1_per_GPa": 1.6, "kinetic_energy_and_motion": "S 96%"}, {"frequency_cm-1": 189, "symmetry": "Bg", "allowed_in": "Raman", "gruneisen_parameter": 0.16, "slope_cm-1_per_GPa": 0.6, "kinetic_energy_and_motion": "Pd 65%, S 34%"}, {"frequency_cm-1": 214, "symmetry": "Bu", "allowed_in": "infrared", "gruneisen_parameter": 0.67, "slope_cm-1_per_GPa": 2.8, "kinetic_energy_and_motion": "S 67%, Pd 33%"}, {"frequency_cm-1": 257, "symmetry": "Ag", "allowed_in": "Raman", "gruneisen_parameter": 1.26, "slope_cm-1_per_GPa": 6.4, "kinetic_energy_and_motion": "S 99%"}, {"frequency_cm-1": 258, "symmetry": "Au", "allowed_in": "infrared", "gruneisen_parameter": 1.13, "slope_cm-1_per_GPa": 5.8, "kinetic_energy_and_motion": "S 80%, Pd 20%"}, {"frequency_cm-1": 268, "symmetry": "Bg", "allowed_in": "Raman", "gruneisen_parameter": 1.0, "slope_cm-1_per_GPa": 5.3, "kinetic_energy_and_motion": "S 83%, Pd 17%"}, {"frequency_cm-1": 287, "symmetry": "Ag", "allowed_in": "Raman", "gruneisen_parameter": 0.92, "slope_cm-1_per_GPa": 5.3, "kinetic_energy_and_motion": "S 99%"}, {"frequency_cm-1": 288, "symmetry": "Bg", "allowed_in": "Raman", "gruneisen_parameter": 0.55, "slope_cm-1_per_GPa": 3.1, "kinetic_energy_and_motion": "S 96%"}, {"frequency_cm-1": 292, "symmetry": "Bu", "allowed_in": "infrared", "gruneisen_parameter": 0.72, "slope_cm-1_per_GPa": 4.2, "kinetic_energy_and_motion": "S 74%, Pd 26%"}, {"frequency_cm-1": 298, "symmetry": "Bg", "allowed_in": "Raman", "gruneisen_parameter": 0.62, "slope_cm-1_per_GPa": 3.6, "kinetic_energy_and_motion": "S 94%"}, {"frequency_cm-1": 310, "symmetry": "Au", "allowed_in": "infrared", "gruneisen_parameter": 0.58, "slope_cm-1_per_GPa": 3.5, "kinetic_energy_and_motion": "S 78%, Pd 22%"}, {"frequency_cm-1": 312, "symmetry": "Bu", "allowed_in": "infrared", "gruneisen_parameter": 0.67, "slope_cm-1_per_GPa": 4.2, "kinetic_energy_and_motion": "S 84%, Pd 15%"}, {"frequency_cm-1": 326, "symmetry": "Ag", "allowed_in": "Raman", "gruneisen_parameter": 0.92, "slope_cm-1_per_GPa": 5.9, "kinetic_energy_and_motion": "S 84%, Pd 16%"}, {"frequency_cm-1": 328, "symmetry": "Au", "allowed_in": "infrared", "gruneisen_parameter": 0.93, "slope_cm-1_per_GPa": 6.0, "kinetic_energy_and_motion": "S 74%, Pd 26%"}, {"frequency_cm-1": 348, "symmetry": "Bg", "allowed_in": "Raman", "gruneisen_parameter": 0.69, "slope_cm-1_per_GPa": 4.8, "kinetic_energy_and_motion": "S 91%"}, {"frequency_cm-1": 351, "symmetry": "Bu", "allowed_in": "infrared", "gruneisen_parameter": 0.81, "slope_cm-1_per_GPa": 5.6, "kinetic_energy_and_motion": "S 93%"}, {"frequency_cm-1": 355, "symmetry": "Au", "allowed_in": "infrared", "gruneisen_parameter": 0.6, "slope_cm-1_per_GPa": 4.2, "kinetic_energy_and_motion": "S 74%, Pd 26%"}, {"frequency_cm-1": 360, "symmetry": "Bu", "allowed_in": "infrared", "gruneisen_parameter": 0.57, "slope_cm-1_per_GPa": 4.1, "kinetic_energy_and_motion": "S 78%, Pd 22%"}, {"frequency_cm-1": 360, "symmetry": "Ag", "allowed_in": "Raman", "gruneisen_parameter": 0.61, "slope_cm-1_per_GPa": 4.3, "kinetic_energy_and_motion": "S 96%"}, {"frequency_cm-1": 468, "symmetry": "Ag", "allowed_in": "Raman", "gruneisen_parameter": 0.28, "slope_cm-1_per_GPa": 2.6, "kinetic_energy_and_motion": "S 100%; stretches S–S"}, {"frequency_cm-1": 469, "symmetry": "Bu", "allowed_in": "infrared", "gruneisen_parameter": 0.3, "slope_cm-1_per_GPa": 2.8, "kinetic_energy_and_motion": "S 99%; stretches S–S"}], "bulk_modulus_GPa": 51, "percent_change_of_axes_for_1_percent_of_volume": {"a": 0.23, "b": 0.29, "c": 0.37}}, "ground_state": {"method": "r²SCAN", "program": "dft", "energy_above_hull_meV_per_atom": 0, "magnetic_order": "none"}, "notes_on_the_results": {"notes": ["A separate calculation of its harmonic spectrum, by frozen waves, found no imaginary mode at its own wavevectors.", "The remaining notes are on the crystal's structure and ground state.", "At its size, the gap in r²SCAN is typically 20 to 40% too narrow, by our tests, and can be under half the real one."]}, "run_times": {"this_property": ["r²SCAN relaxation in a fixed cell, 7 runs (14 atoms, 120 k-points): from 7 s (1 step) to 24 s (5 steps) on 16 vCPUs (AMD EPYC), summing to 1.9 min.", "r²SCAN DFPT Γ-point phonons with their ground state, 4 runs (14 atoms): from 70 s (72 k-points) to 3.9 min (280 k-points) on 16 vCPUs (Intel Xeon), summing to 11 min.", "Together these used 3.4 vCPU-hours."]}}